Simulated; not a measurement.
{"formula": "LaSc2Zn", "space_group": "Immm", "property": "magnetic ordering temperature, exchange couplings and magnons", "method": {"name": "r²SCAN linear response, with a classical Monte Carlo", "program": "The DFT code and UppASD 6.0.2"}, "notes": ["The spins are turned slightly, with all the electrons free to relax, and the energy is mapped on E = −Σ J e·e over pairs of unit vectors, so a positive J favours parallel spins.", "The model leaves out anisotropy, which can hold a collinear order against a small gain.", "The Curie–Weiss temperature is much rougher than an ordering temperature, and can have the wrong sign where couplings compete.", "A coupling's neighbours are the number of such pairs that an atom of its first site has, on average."], "caution": "Some of these results are doubtful; see the notes after them.", "values": {"neel_temperature_K": null, "mean_field_temperature_K": null, "curie_weiss_temperature_K": 35, "model_keeps_the_order": false, "magnon_bandwidth_meV": null, "mean_spins_with_what_they_induce_μB": {"Sc": 0.39}, "chief_couplings": [{"pair": "Sc–Sc", "distance_Å": 3.32, "neighbours": 4, "spins": "parallel", "J_meV": 3.81}, {"pair": "Sc–Sc", "distance_Å": 3.47, "neighbours": 2, "spins": "parallel", "J_meV": 1.59}, {"pair": "Sc–Sc", "distance_Å": 4.55, "neighbours": 1, "spins": "opposed", "J_meV": -2.76}, {"pair": "Sc–Sc", "distance_Å": 5.42, "neighbours": 2, "spins": "parallel", "J_meV": -2.74}, {"pair": "Sc–Sc", "distance_Å": 6.21, "neighbours": 1, "spins": "opposed", "J_meV": -5.79}, {"pair": "Sc–Sc", "distance_Å": 6.27, "neighbours": 8, "spins": "opposed", "J_meV": -0.75}, {"pair": "Sc–Sc", "distance_Å": 7.11, "neighbours": 2, "spins": "opposed", "J_meV": -1.72}]}, "structure": {"cell": {"a": 3.465, "b": 5.421, "c": 10.762}, "sites": [["La", "2a", 0, 0, 0], ["Sc", "4j", 0.5, 0, 0.2887], ["Zn", "2c", 0.5, 0.5, 0]], "relaxed_in": "r²SCAN", "starting_structure": "a calculated one from the Alexandria database"}, "ground_state": {"method": "r²SCAN", "program": "dft", "energy_above_hull_meV_per_atom": 92, "magnetic_order": "antiferromagnetic"}, "notes_on_the_results": {"notes": ["No d or f shell in it has a moment of over 0.25 μB, so the model takes the atoms with the largest moments for its spins. Such moments needn't act as rigid spins, so its temperatures may be far off.", "In this calculation it is a metal.", "All of one atom's couplings add up to: Sc +29.6 meV. In such a sum each counts as positive where it favours this order. The model fades them out between 12 and 24 Å, and each sum is of the faded ones, though the chief couplings are given whole. In the model, parallel spins lie 10 meV per spin above this order, with the structure held.", "Cooled in UppASD, the model ends in a spiral or canted state, 4.6 meV per spin below this order. That gain is 23.9% of the cooled state's energy. In that state the Sc–Sc pairs at 3.32 Å that are parallel in this order have a mean cosine of +0.71, and the Sc–Sc pairs at 5.42 Å that are parallel in this order have a mean cosine of 0.00.", "In a classical Monte Carlo (UppASD) the cooled state orders at 119 K, against 151 K in mean field. Since that state isn't the collinear order that was calculated, neither of its temperatures is given as a value. Couplings from small turns may not hold so far from the calculated order, so they suggest only that turning some spins would lower it. Moments this small change their size as they turn, which the model leaves out, so the temperatures may be wrong by a factor of two or more.", "The response is on a k-mesh of 512 points, with a smearing of 0.1 eV.", "A metal's distant couplings converge slowly. In our test on 142 metals of up to 16 atoms, by the force theorem, a k-mesh 1.5 times as fine, with the couplings faded out by 36 Å, changed the mean-field temperature by a median 1%. It changed those stiffnesses and magnon speeds that we would give as values by a median 3%, and one in ten by over 14%, and it reversed the order's stability against small turns in 9 of the metals.", "The remaining notes are on the crystal's structure and ground state.", "Only some starts reach its moments, and DFT often gives such a metal moments that the real one lacks, so this one's may not be real."]}, "run_times": {"this_property": ["r²SCAN single point (8 atoms, 72 k-points, spin-polarised, light settings): 24 s on 4 vCPUs (Intel Xeon).", "r²SCAN single point with exchange couplings (8 atoms, 512 k-points, spin-polarised): 14 min on 16 vCPUs (Intel Xeon).", "UppASD, classical Heisenberg Monte Carlo temperature scan with the model's ground state (4 spins and 2,300 couplings per cell, supercells of some thousands of spins): 12 min on 2 vCPUs (AMD EPYC).", "Together these used 4.3 vCPU-hours."]}}